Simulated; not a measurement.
{"formula": "YScAg2Ge2", "space_group": "P3m1", "property": "optical response and colour of a metal", "method": {"name": "r²SCAN", "program": "dft", "known_error": "In our tests on 21 metals, its reflectance near 633 nm missed the measured one by 4 percentage points in the median, but by 19 to 28 in copper, TiN and AuAl₂, and in an earlier test by 38 in VN."}, "notes": ["The spectrum is that of independent particles, without local fields or spin–orbit coupling. The free electrons' damping isn't calculated, but taken as 0.1 eV. The transitions between bands are smeared by 0.1 eV, and their lifetimes, which would smooth peaks and dips, are left out.", "A reflectance is a flat surface's at normal incidence, and the colour is that of its mirror reflection in daylight. They and ε are means over polarisations. The film is free-standing and has that mean ε, and the sunlight is AM1.5G. The sphere is far smaller than the wavelength, and a value for a range is a mean over photon energy.", "r²SCAN puts the filled d bands of Ag too high, so any transitions from them begin too low, in a true metal by some tenths of an eV."], "caution": "Some of these results are doubtful; see the notes after them.", "values": {"unscreened_plasma_energy_of_free_electrons_eV": null, "polarisation_of_plasmon_and_onset": "none, as they are those of the mean ε", "lowest_plasmon_eV": null, "interband_onset_eV": 0.33, "reflectance_percent": {"450 nm": 51, "550 nm": 56, "633 nm": 57, "650 nm": 57}, "permittivity_at_633_nm": {"ε1": 11, "ε2": 33}, "interband_ε2": {"0.5 eV": 6.2, "0.75 eV": 13, "1 eV": 15, "1.25 eV": 14, "1.5 eV": 19, "2 eV": 32, "3 eV": 14, "5 eV": 8.8}, "colour_CIELAB": {"L*": 79, "a*": 0, "b*": 5, "C*": 5}, "sunlight_absorbed_by_an_opaque_piece_percent": 49, "daylight_through_a_10_nm_film_percent": 17, "width_of_hyperbolic_range_eV": 0.0, "absorption_of_a_small_sphere_in_water_um2_per_um3": {"400 to 700 nm": 12, "700 to 1350 nm": 2.4}, "mean_interband_ε2_from_800_to_2500_nm": 14}, "structure": {"cell": {"a": 4.405, "c": 7.11}, "sites": [["Y", "1a", 0, 0, 0], ["Sc", "1a", 0, 0, 0.4994], ["Ag", "1b", "1/3", "2/3", 0.3055], ["Ag", "1c", "2/3", "1/3", 0.7718], ["Ge", "1b", "1/3", "2/3", 0.6935], ["Ge", "1c", "2/3", "1/3", 0.2104]], "relaxed_in": "r²SCAN", "starting_structure": "a calculated one from the Open Quantum Materials Database"}, "ground_state": {"method": "r²SCAN", "program": "dft", "energy_above_hull_meV_per_atom": 58, "magnetic_order": "none"}, "notes_on_the_results": {"notes": ["In this method it is a semimetal, whose few free carriers depend on how the Fermi level is smeared. Their plasma energy comes out about 1.5 eV (1.6 across c and 1.0 along c), which is too rough to count as a value, and the plasmon gets none either.", "Up to 8 eV, the mean ε₂ of the transitions between bands has a local peak of 33 at 1.9 eV. It first reaches 1 at 0.33 eV.", "At 633 nm, depending on the polarisation, it reflects 55% across c and 63% along c, a contrast of 8 points.", "The absorption of a small sphere of it in water has no strong, clear peak between 0.5 and 5 eV, but rises to 58 μm² per μm³ by 5 eV. The sphere's plasmon needs ε₁ near −3.5 and a small ε₂.", "From 2.12 eV to 3.45 eV, ε₁ is negative for one polarisation and positive for another, and that is the widest of several such stretches. But to count as hyperbolic it has to be larger in size than ε₂ in both, and no such range is 0.05 eV wide. Within that stretch it comes nearest at 2.68 eV, where ε is 4.3 + 16i across c and −6.0 + 17i along c."]}, "run_times": {"this_property": ["r²SCAN single point with independent-particle optics (6 atoms, 600 k-points, 90 bands, k·p interpolation between the k-points): 65 s on 4 vCPUs (AMD EPYC)."]}}